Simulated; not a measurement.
{"formula": "Pd8Bi2As", "space_group": "P4/mmm", "property": "electric field gradients and quadrupole couplings", "method": {"name": "r²SCAN", "program": "dft", "known_error": "In our tests on 74 crystals, 83 quadrupole couplings of various elements lay typically 10% from the measured ones, and within 25% four times in five, though small ones can be far off."}, "notes": ["The gradients are for atoms at rest. Vzz is the tensor's principal value of largest size. A coupling is the size of eQVzz/h, for the isotope's tabulated quadrupole moment Q (Stone, IAEA, INDC(NDS)-0833, 2021, and for Bi arXiv:2503.19488). A site's number counts its element's sites in the structure's order. The gradients are calculated with harder PAW data than usual, which can change the gradients at elements other than Bi by about a tenth.", "Spin–orbit coupling is left out, which can move the gradients at and beside Bi. In our tests it moved some heavy elements' by next to nothing, and Bi's in Bi₂Se₃ by over half."], "caution": "Some of these results are doubtful; see the notes after them.", "structure": {"cell": {"a": 4.094, "c": 11.227}, "sites": [["Pd", "2e", 0, 0.5, 0.5], ["Pd", "2g", 0, 0, 0.3198], ["Pd", "4i", 0, 0.5, 0.1294], ["Bi", "2h", 0.5, 0.5, 0.3162], ["As", "1a", 0, 0, 0]], "relaxed_in": "r²SCAN", "starting_structure": "a guess, made by putting other elements into another crystal's structure, and relaxing or resizing it with learned potentials"}, "values": {"sites": {"Pd1": {"Vzz_1e21_V_per_m2": null}, "Pd2": {"Vzz_1e21_V_per_m2": null}, "Pd3": {"Vzz_1e21_V_per_m2": null}, "Bi": {"Vzz_1e21_V_per_m2": 3.95, "asymmetry": 0.0, "Vzz_axis": "along c", "isotope": "209Bi", "quadrupole_coupling_size_MHz": 40.3, "highest_NQR_line_MHz": 6.71}, "As": {"Vzz_1e21_V_per_m2": 2.58, "asymmetry": 0.0, "isotope": "75As", "quadrupole_coupling_size_MHz": 19.4, "highest_NQR_line_MHz": 9.71}}}, "ground_state": {"method": "r²SCAN", "program": "dft", "energy_above_hull_meV_per_atom": 6, "magnetic_order": "none"}, "notes_on_the_results": {"notes": ["In 10²¹ V/m², Vzz comes out as −7.85 (asymmetry 0.36) at Pd1, −6.89 (asymmetry 0.00) at Pd2 and −1.73 (asymmetry 0.72) at Pd3. That isn't given as a value, since it's what is left of large parts that cancel, on which our codes have disagreed.", "At Bi, a coarser mesh of k-points changes the gradient by 15%.", "By Löwdin's projections, Bi's p orbital along the axis of Vzz holds 1.03 electrons, and the two across it 1.03 each on average. These counts move charge from anions to cations, so they compare only between sites with like neighbours, and to about 0.03 electron. In our tests an imbalance of under 0.2 electron followed the gradient poorly.", "At As, a coarser mesh of k-points may change the gradient by up to a quarter, or by 0.04 × 10²¹ V/m² where it is small."]}, "run_times": {"this_property": ["r²SCAN single point with electric field gradients (11 atoms, 968 k-points, 800 eV cutoff): 30 s on 16 vCPUs (AMD EPYC).", "r²SCAN single point with electric field gradients (11 atoms, 432 k-points, 800 eV cutoff): 52 s on 4 vCPUs (AMD EPYC).", "r²SCAN single point (11 atoms, 432 k-points): 34 s on 4 vCPUs (AMD EPYC).", "Together these used 14 vCPU-minutes."]}}